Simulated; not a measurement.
{"formula": "FeClF", "space_group": "P4_2/mmc", "property": "band gap", "method": {"name": "HSE06, without phonons or spin–orbit coupling", "program": "dft", "known_error": "In our tests on 44 magnetic insulators of 3d metals, HSE06 missed the measured gap, mostly an edge of absorption, by 0.7 eV on average, and was usually too wide."}, "notes": ["Whether the gap is direct is judged in the zone of the magnetic cell, which is 4 times as large as the crystal's primitive cell and folds its bands.", "Excitations within a partly filled d shell can absorb light far below this gap.", "The remaining notes are on the crystal's structure and ground state.", "r²SCAN+U can choose the wrong magnetic order, or give one to a crystal that really has none."], "values": {"band_gap_eV": 4.34, "gap_type": "indirect", "least_direct_gap_eV": 4.39, "sizes_of_the_largest_moments_within_atomic_spheres_μB": {"Fe": 3.35}}, "structure": {"cell": {"a": 3.857, "c": 6.851}, "sites": [["Fe", "2c", 0, 0.5, 0], ["Cl", "2e", 0, 0, 0.25], ["F", "2b", 0.5, 0.5, 0]], "relaxed_in": "r²SCAN+U (U = 2.5 eV on Fe)", "starting_structure": "a guess, made by putting other elements into another crystal's structure, and relaxing or resizing it with learned potentials"}, "ground_state": {"method": "r²SCAN+U", "program": "dft", "energy_above_hull_meV_per_atom": 0, "band_gap_eV": 3.7, "magnetic_order": "antiferromagnetic"}, "run_times": {"this_property": ["HSE06 single point with band energies (24 atoms, 16 k-points, bands at 3 k-points, spin-polarised): 30 s on 16 vCPUs (AMD EPYC)."]}}